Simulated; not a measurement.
{"formula": "Zr4VSe8", "space_group": "C2/m", "property": "relaxed structure and formation energy", "method": {"name": "r²SCAN", "program": "dft", "known_error": "On magnetic metals in our tests, it missed measured formation enthalpies by 0.08 eV per atom and volumes by 2% on average. Its competing phases and elements may have used any of our builds. Put on one zero, their energies agreed within 0.13 meV per atom in nine of ten, but about one magnetic run in fifty ended in another state."}, "notes": ["A learned potential took the relaxation's first steps, and DFT finished it. No distortion of lower symmetry was looked for, except any that an order of spins or orbitals brings, so the crystal may be unstable against one.", "The hull is built from a list of measured and predicted phases of these elements, in the same method. Most of those were relaxed by a learned potential and then loosely by DFT, which in a few left the potential's cell as it was.", "In our tests the cohesive energies of 22 transition metals missed by 0.4 eV per atom on average, and a compound carries its elements' errors in proportion.", "The states at the Fermi level are averaged over about 0.1 eV.", "A label such as Zr1 counts that element's sites, in the structure's order.", "The formation energy is relative to ω-Zr (lower in r²SCAN than its usual form), bcc V and trigonal Se.", "Our list of phases has no other structure of this formula, so none was compared.", "Without a U, r²SCAN can turn an insulating sulfide or selenide with moments into a metal, as r²SCAN did GaV₄S₈ in our tests, though most such metals had no gap in HSE06 either.", "r²SCAN can give a metal moments that are too large, or that the real one lacks, and can choose the wrong order."], "values": {"formation_energy_eV_per_atom": -1.51, "energy_above_hull_meV_per_atom": 0, "cohesive_energy_eV_per_atom": 5.18, "band_gap_eV": 0.0, "states_at_fermi_level_per_eV_per_atom": 0.37, "unenhanced_sommerfeld_coefficient_mJ_per_K2_per_mol_of_atoms": 0.88, "density_g_per_cm3": 5.67, "volume_Å3_per_atom": 23.61, "magnetic_order": "antiferromagnetic", "kind_of_order_is_decided_in_this_method": true, "net_moment_μB_per_formula_unit": 0.0, "dimensions_of_bonding": 3, "is_polar": false, "nearest_neighbours_Å": {"V–Se": 2.62, "Zr–Se": 2.67}, "neighbours": {"Zr1": "6 Se (2 at 2.67, 2 at 2.72 and 2 at 2.73 Å) [ZrSe₆ octahedron, angles 87 to 94°]", "Zr2": "6 Se (1 at 2.67, 4 at 2.72 and 1 at 2.73 Å) and 1 V at 3.21 Å [ZrSe₆ octahedron, angles 86 to 94°]", "V": "6 Se (4 at 2.62 and 2 at 2.63 Å) and 2 Zr at 3.21 Å [VSe₆ octahedron]", "Se1": "1 V at 2.63 Å and 3 Zr at 2.73 Å", "Se2": "3 Zr at 2.67 Å", "Se3": "1 V at 2.62 Å and 3 Zr at 2.72 Å"}, "shortest_distances_of_other_pairs_Å": {"Zr–Zr": 3.62}, "lowest_mixture_of_other_formulas": [{"formula": "Zr3VSe6", "space_group": "R-3", "share_of_atoms": 0.769, "formation_energy_eV_per_atom": -1.483, "structure_is_by_analogy": true}, {"formula": "ZrSe2", "space_group": "P-3m1", "share_of_atoms": 0.231, "formation_energy_eV_per_atom": -1.577, "structure_is_from": "the Materials Project"}], "energy_above_that_mixture_meV_per_atom": -6}, "structure": {"cell": {"a": 12.539, "b": 7.535, "c": 8.982, "beta": 133.66}, "sites": [["Zr", "4g", 0, 0.2595, 0], ["Zr", "4i", 0.2588, 0, 0.5063], ["V", "2c", 0, 0, 0.5], ["Se", "4i", 0.0387, 0, 0.828], ["Se", "4i", 0.4513, 0, 0.1654], ["Se", "8j", 0.2031, 0.2455, 0.6681]], "relaxed_in": "r²SCAN", "before_relaxation": {"source": "a guess, made by putting other elements into another crystal's structure, and relaxing or resizing it with learned potentials", "space_group": "C2/m", "cell": {"a": 12.576, "b": 7.534, "c": 9.024, "beta": 133.84}, "sites": [["Zr", "4g", 0, 0.2595, 0], ["Zr", "4i", 0.2586, 0, 0.507], ["V", "2c", 0, 0, 0.5], ["Se", "4i", 0.038, 0, 0.828], ["Se", "4i", 0.451, 0, 0.1638], ["Se", "8j", 0.2036, 0.2464, 0.6678]]}}, "notes_on_the_results": {"notes": ["Through its 6 Se, Zr1 shares edges with 6 Zr, and corners with 4 V. Through its 6 Se, Zr2 shares a face with 1 V, edges with 6 Zr, and corners with 2 V. Through its 6 Se, V shares faces with 2 Zr, and corners with 12 Zr.", "The relaxed crystal is itself among the listed phases, one built by analogy with a form of MgZr₄Se₈."]}, "run_times": {"relaxation_and_ground_state": ["The learned potential PET-OMat, first guess at the structure, which DFT may not use (13 atoms): 11 s on 4 vCPUs (AMD EPYC).", "r²SCAN single point (13 atoms, 32 k-points, spin-polarised): 18 s on 4 vCPUs (AMD EPYC).", "r²SCAN single point, 11 runs: from 8 s (13 atoms, 180 k-points, light settings) to 70 s (26 atoms, 144 k-points, spin-polarised) on 16 vCPUs (AMD EPYC), summing to 5.8 min.", "r²SCAN relaxation, 3 runs (spin-polarised): from 30 s (13 atoms, 5×5×5 k-mesh, 6 steps) to 1.8 min (26 atoms, 144 k-points, 5 steps) on 16 vCPUs (AMD EPYC), summing to 3.6 min.", "r²SCAN single point with band energies (26 atoms, 144 k-points, bands at 133 k-points, spin-polarised): 3.2 min on 16 vCPUs (AMD EPYC).", "Together these used 3.4 vCPU-hours."]}}